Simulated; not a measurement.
{"formula": "Ag3VO4", "space_group": "I-42m", "property": "lattice thermal conductivity", "of": {"temperature_K": 300}, "method": {"name": "harmonic phonons by finite displacements in r²SCAN", "program": "Our DFT code for the forces and phonopy 4.13 for the interpolation, with our own scripts for the force constants and sums", "known_error": "In our tests of r²SCAN, 11 of 136 crystals with a measured structure had an imaginary mode, and in 7 crystals whose lowest mode was at 20i to 73i cm⁻¹, VASP's lay within 9 cm⁻¹ of it."}, "notes": ["Wavevectors q are in the reciprocal axes of the conventional cell.", "The remaining notes are on the crystal's structure and ground state.", "A real form can lie above another if it is made at high pressure or temperature. DFT can also misrank two forms, as r²SCAN puts rutile above anatase, and hcp Co above bcc.", "r²SCAN puts Cu's and Ag's filled d levels too high, so such a compound's gap is typically 0.8 to 1.5 eV too narrow, and can close."], "caution": "The crystal's structure or ground state is in some doubt; see the notes after the results.", "values": {"conductivity_W_per_m_K": null}, "structure": {"cell": {"a": 4.975, "c": 9.804}, "sites": [["Ag", "2a", 0, 0, 0], ["Ag", "4d", 0, 0.5, 0.25], ["V", "2b", 0, 0, 0.5], ["O", "8i", 0.2003, 0.2003, 0.3988]], "relaxed_in": "r²SCAN", "starting_structure": "a measured one from the Crystallography Open Database"}, "ground_state": {"method": "r²SCAN", "program": "our DFT code", "energy_above_hull_meV_per_atom": 37, "magnetic_order": "none"}, "notes_on_the_results": {"notes": ["No conductivity was calculated, since the Boltzmann equation needs every phonon to be real.", "There are imaginary modes at 4 of the 4 wavevectors that were calculated. The lowest calculated mode is 37i cm⁻¹ at q = (1/2, 0, 1/2). It has 96% of its kinetic energy on Ag, and moves the atoms mostly along c. Ag moves furthest. So the crystal would distort at 0 K, unless zero-point motion prevents it. Heat can make such a structure stable, which harmonic phonons can't show.", "The remaining notes are on the crystal's structure and ground state.", "The crystal lies 37 meV per atom above another structure of this formula, a measured one (COD 4001677) in space group C2/c."]}, "run_times": {"this_property": ["Our DFT code, r²SCAN single point (8 atoms, 576 k-points): 21 s on 4 vCPUs (AMD EPYC).", "Our DFT code, r²SCAN single point, 34 runs: from 18 s (8 atoms, 576 k-points) to 45 s (16 atoms, 288 k-points) on 16 vCPUs (AMD EPYC), summing to 18 min.", "Our DFT code, r²SCAN DFPT permittivity and Born charges with their ground state (8 atoms, 200 k-points, further k-points of its own for the field's response): 23 s on 16 vCPUs (AMD EPYC).", "phonopy, phonon spectrum and thermal properties from given force constants (8 atoms): 3 s on 4 vCPUs (AMD EPYC).", "phonopy, phonon density of states from given force constants (8 atoms): 2 s on 4 vCPUs (AMD EPYC).", "Together these used 4.9 vCPU-hours."]}}